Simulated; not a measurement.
{"formula": "Ba6Pd2PtAu", "space_group": "R3", "property": "Mössbauer parameters", "of": {"nucleus": "197Au"}, "method": {"name": "r²SCAN", "program": "dft", "known_error": "Those of linear gold(I) were 11 to 38% too small, and those of square-planar gold(III) up to 1.9 mm/s off, most of all where the measured one is near zero."}, "notes": ["Spin–orbit coupling is left out, which can move the gradients at and beside Pt and Au. In our tests it moved some heavy elements' by next to nothing, and Bi's in Bi₂Se₃ by over half.", "The line was fitted to shifts from −1.47 to +2.45 mm/s, so one outside that range may be further off."], "values": {"sites": {"Au": {"isomer_shift_mm_per_s": null, "quadrupole_splitting_mm_per_s": -0.55, "Vzz_1e21_V_per_m2": -5.2, "asymmetry": 0, "Vzz_axis": "along c"}}}, "structure": {"cell": {"a": 7.92, "c": 22.533}, "sites": [["Ba", "9b", 0.0029, 0.339, 0], ["Ba", "9b", 0.0254, 0.677, 0.4957], ["Pd", "3a", 0, 0, 0.4161], ["Pd", "3a", 0, 0, 0.9203], ["Pt", "3a", 0, 0, 0.7434], ["Au", "3a", 0, 0, 0.2425]], "relaxed_in": "r²SCAN", "starting_structure": "a calculated one from the Alexandria database"}, "ground_state": {"method": "r²SCAN", "program": "dft", "energy_above_hull_meV_per_atom": 42, "magnetic_order": "none"}, "notes_on_the_results": {"notes": ["The parameters are for atoms at rest. Velocities are for the γ ray of 77.3 keV. The splitting has the sign of eQVzz, for the ground level's tabulated quadrupole moment Q of +547 mb (Stone, IAEA, INDC(NDS)-0833, 2021).", "At Au the isomer shift comes out as +8.61 mm/s.", "By Löwdin's projections in the DFT code, Au's d orbitals hold 9.73 electrons, and dxy + dx²−y² − (dxz + dyz)/2 − dz² is 0.00, with z along the axis of Vzz. These counts move charge from anions to cations, so they compare only between sites with like neighbours, and to about 0.03 electron. A positive imbalance makes Vzz more positive, but uneven p orbitals, which aren't counted, often outweigh it.", "The isomer shift is against a source in Pt, from the density at the nucleus by a straight line that is fitted to the measured shifts of 12 sites. It misses those by nearly a fifth of their range, so the shift isn't given as a value."]}, "run_times": {"this_property": ["r²SCAN single point with electric field gradients (10 atoms, 11×11×11 k-mesh): 2.7 min on 16 vCPUs (Intel Xeon).", "r²SCAN single point with electric field gradients on a coarser k-mesh as a check (10 atoms, 448 k-points): 2.3 min on 4 vCPUs (Intel Xeon).", "r²SCAN single point (10 atoms, 245 k-points): 23 s on 16 vCPUs (AMD EPYC).", "Together these used 58 vCPU-minutes."]}}